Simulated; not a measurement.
{"formula": "CsCuS4", "space_group": "P2_12_12_1", "property": "surface energy and band edges", "of": {"face": "(0 0 1)", "termination": "Cs, with S at 0.18 Å beneath it as cut"}, "method": {"name": "r²SCAN+rVV10 on a slab, with HSE06 for the band edges that are marked so", "program": "dft", "known_error": "In our tests on ten faces, ionisation energies were on average 0.4 eV off in HSE06 and 0.8 in r²SCAN, and up to 1.1 and 1.7 too low (MgO), and seven faces' affinities 0.3 and 0.4 eV off on average, and up to 0.9 and 1.2; the surface energy is untested."}, "notes": ["The cut breaks 17.6 Cs–S (3.55 to 3.96 Å) bonds per nm², for the two new faces together.", "The slab is bare and stoichiometric. A learned potential (PET-OMat) chose its cut and starting positions, from which r²SCAN+rVV10 relaxed it, with its middle held. A reconstruction may have been missed.", "The remaining notes are on the crystal's structure and ground state.", "r²SCAN+rVV10 puts Cu's and Ag's filled d levels too high, so such a compound's gap is typically 0.6 to 1.1 eV too narrow, and can close."], "structure": {"cell": {"a": 5.208, "b": 8.713, "c": 13.472}, "sites": [["Cs", "4a", 0.1633, 0.0713, 0.3353], ["Cu", "4a", 0.0338, 0.1423, 0.0623], ["S", "4a", 0.0682, 0.568, 0.9239], ["S", "4a", 0.1212, 0.706, 0.5926], ["S", "4a", 0.1506, 0.3597, 0.8486], ["S", "4a", 0.1818, 0.9007, 0.0963]], "relaxed_in": "r²SCAN+rVV10", "starting_structure": "a measured one from the Crystallography Open Database", "slab": {"atoms": 48, "thickness_A": 26.9, "surface_cell": {"a": 5.21, "b": 8.71, "gamma": 90.0}}}, "values": {"surface_energy_J_per_m2": 0.24, "ionisation_energy_eV": 3.89, "electron_affinity_eV": 1.92, "ionisation_energy_hse06_eV": 4.4, "electron_affinity_hse06_eV": 1.55, "gap_at_face_eV": 1.97, "tensile_surface_stress_averaged_over_directions_N_per_m": 0.1, "outer_atoms_move_out_from_slab_middle_A": {"Cs": -0.14}}, "ground_state": {"method": "r²SCAN+rVV10", "program": "dft", "energy_above_hull_meV_per_atom": 5, "magnetic_order": "none"}, "run_times": {"this_property": ["The learned potential PET-OMat, first guess at the structure, which DFT may not use (24 atoms): 8 s on 4 vCPUs (AMD EPYC).", "The learned potential PET-OMat, screening and relaxations of candidate slabs, 3 runs (at most 128 atoms): from 1.9 min (1 face) to 9.2 min (14 faces) on 16 vCPUs (AMD EPYC), summing to 13 min.", "r²SCAN+rVV10 relaxation in a fixed cell, 8 runs (cell with vacuum): from 23 s (24 atoms, 8 k-points, 6 steps) to 1.8 min (72 atoms, 8 k-points, 8 steps) on 16 vCPUs, summing to 7.8 min.", "r²SCAN+rVV10 single point, 11 runs (cell with vacuum): from 12 s (24 atoms, 12 k-points) to 68 s (72 atoms, 8 k-points) on 16 vCPUs, summing to 5.5 min.", "r²SCAN+rVV10 single point, 4 runs (24 atoms): from 26 s (6 k-points, cell with vacuum) to 34 s (32 k-points) on 4 vCPUs (AMD EPYC), summing to 2.0 min.", "r²SCAN+rVV10 single point with band energies, 4 runs (cell with vacuum): from 47 s (48 atoms, 12 k-points, bands at 22 k-points) to 3.1 min (72 atoms, 8 k-points, bands at 18 k-points) on 16 vCPUs, summing to 7.9 min.", "r²SCAN+rVV10 single point with band energies, 2 runs (24 atoms, bands at 1 k-point): 18 s (18 k-points) and 20 s (20 k-points) on 4 vCPUs (AMD EPYC).", "HSE06 single point with band energies (24 atoms, 20 k-points, bands at 3 k-points): 49 s on 32 vCPUs (Intel Xeon).", "HSE06 single point, 4 runs (cell with vacuum): from 34 s (24 atoms, 6 k-points) to 93 s (48 atoms, 3 k-points) on 16 vCPUs, summing to 4.5 min.", "Together these used 11 vCPU-hours.", "These runs were for 4 cuts of its faces together."]}}